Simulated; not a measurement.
{"formula": "FeBON", "space_group": "Pmc2_1", "property": "band gap", "method": {"name": "HSE06, without phonons or spin–orbit coupling", "program": "dft", "known_error": "In our tests on 44 magnetic insulators of 3d metals, HSE06 missed the measured gap, mostly an edge of absorption, by 0.7 eV on average, and was usually too wide."}, "notes": ["Whether the gap is direct is judged in the zone of the magnetic cell, which is twice as large as the crystal's primitive cell and folds its bands.", "HSE06 can hold up moments and open a false gap in a compound that is really a metal, as many with one d electron or a mixed valence are.", "The remaining notes are on the crystal's structure and ground state.", "r²SCAN can choose the wrong magnetic order, or give one to a crystal that really has none."], "values": {"band_gap_eV": 2.39, "gap_type": "indirect", "least_direct_gap_eV": 2.56}, "structure": {"cell": {"a": 2.63, "b": 5.542, "c": 4.428}, "sites": [["Fe", "2a", 0, 0.1261, 0], ["B", "2b", 0.5, 0.3608, 0.4944], ["O", "2b", 0.5, 0.4012, 0.1504], ["N", "2a", 0, 0.2228, 0.5695]], "relaxed_in": "r²SCAN", "starting_structure": "a calculated one from the Open Quantum Materials Database"}, "ground_state": {"method": "r²SCAN", "program": "dft", "energy_above_hull_meV_per_atom": null, "band_gap_eV": 0.55, "magnetic_order": "antiferromagnetic"}, "notes_on_the_results": {"notes": ["The remaining notes are on the crystal's structure and ground state.", "The d electrons can settle in several states here, and a plain start needn't reach the lowest. So after a first relaxation and search of the magnetic orders, the DFT code searched for it, on coarse settings and with no symmetry imposed. The r²SCAN structure and order were then found again, starting from that search's orbitals, which may have less symmetry than the structure that is given. A lower state may still exist, as in a larger cell. The crystal isn't compared with competing phases, since their orbitals weren't searched in that way."]}, "run_times": {"this_property": ["HSE06 single point with band energies, 4 runs (16 atoms, 64 k-points, bands at 5 k-points, spin-polarised): 3.4 to 19 min each on 16 vCPUs (Intel Xeon), summing to 34 min.", "PBEsol+U single point, 2 runs (16 atoms, 24 k-points, spin-polarised): 60 to 71 s each on 4 vCPUs (Intel Xeon).", "PBEsol+U single point (16 atoms, 24 k-points, spin-polarised): 8 s on 16 vCPUs (Intel Xeon).", "PBEsol+U search for the lowest filling of the orbitals (16 atoms, 24 k-points, spin-polarised, light settings): 89 s on 4 vCPUs (Intel Xeon).", "Together these used 9.4 vCPU-hours."]}}